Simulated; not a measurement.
{"material": "amorphous Ta₀.₈Al₀.₂O₂.₃ on 4H-SiC", "family": "amorphous insulators on GaN and silicon carbide", "design": {"channel": "4H-SiC", "host": "Ta", "guest": "Al", "share": 0.2, "nitrogen": 0}, "what": "one periodic stack of amorphous Ta₀.₈Al₀.₂O₂.₃ and 4H-SiC(0001), with two interfaces", "formula": "Al6Ta24C120H24O81Si120", "method": "Quenched from the melt with the learned potential PET-MAD, and partly relaxed in r²SCAN with the channel's inner planes held. The barriers use this stack's line-up, HSE06 edges for the channel, and dielectric-dependent PBE0 edges for the vibrating glass. The channel is two mirrored halves, whose backs are capped with hydrogen and face each other across a gap.", "check_against_measurements": {"summary": "Barriers for holes were compared with 18 photoemission values from three groups, mostly of simple oxides on GaN. A change of insulator within one group's values was 0.63 eV off, against 1.03 eV for predicting no change, but among the metal oxides alone it was hardly better than predicting no change. Barriers for electrons failed the same check (1.6 eV off, no better than no change), and oxynitrides, the interface's own dipole and the other properties are unchecked.", "properties": {"barrier for holes": {"bar": "missed, with an error in a change of 0.63 eV, where 0.5 was allowed and predicting no change gives 1.03", "least_change_taken_as_resolved": "0.65 eV"}}, "failed": {"barrier for electrons": "an error in a change of 1.63 eV, against a bar of 0.50 and 1.60 for predicting no change"}}, "known_limit": "Against 12 measured cases on GaN and SiC, ten of this method's conduction edges were within about 0.8 eV, as often high as low. MgO's was about 3 eV too low, and that of an oxide of Al and Ti 1.5 eV too high. So a change in the barrier for electrons between insulators was no better than predicting none.", "caveats": ["By our own rule, a cell is partly crystallised if its cations' strongest Bragg peak is over half a perfect crystal's. Glassy ones have 0.15 to 0.4 of it, and some lie between.", "The hybrid's gaps of these glasses can miss those of real films by about 2 eV either way. Silica's is 9.9 eV against a measured 8.9 (Afanas'ev and Stesmans, 2000), and MgO's barriers on GaN are 2.3 eV for holes and 0.1 for electrons, against a measured 1.2 and 2.8 (Supardan and colleagues, 2019)."], "quench_ps": 13.8, "partly_crystallised": false, "strongest_bragg_peak_of_the_cations": 0.293, "barriers_ev": {"electrons": -0.036, "holes": 2.573}, "r2scan_gap_at_one_k_point_ev": 2.001, "largest_force_left_ev_angstrom": 0.227, "structure_from_learned_potential": {"lattice_angstrom": [[9.228, 5.328, 0.0], [-9.228, 5.328, 0.0], [0.0, 0.0, 45.502]], "sites_fractional": [["Si", 0.0026, 0.5057, 0.6024], ["Si", 0.17, 0.8343, 0.6015], ["Si", 0.9997, 0.995, 0.6024], ["Si", 0.1678, 0.3329, 0.603], ["Si", 0.3325, 0.6661, 0.6026], ["Si", 0.3324, 0.1627, 0.6026], ["Si", 0.4988, 0.5006, 0.6007], ["Si", 0.6725, 0.8346, 0.6045], ["Si", 0.5037, 0.0055, 0.6045], ["Si", 0.6632, 0.3323, 0.601], ["Si", 0.8277, 0.6603, 0.6014], ["Si", 0.8315, 0.1716, 0.6029], ["C", 0.1687, 0.6683, 0.5878], ["C", 0.3364, 0.9999, 0.5882], ["C", 0.1658, 0.1643, 0.5893], ["C", 0.333, 0.5003, 0.5877], ["C", 0.5035, 0.8363, 0.5912], ["C", 0.4971, 0.3326, 0.5882], ["C", 0.6655, 0.6675, 0.5878], ["C", 0.8349, 0.0033, 0.5897], ["C", 0.6651, 0.1672, 0.588], ["C", 0.8321, 0.4972, 0.588], ["C", 0.9987, 0.8283, 0.5883], ["C", 0.001, 0.3358, 0.5896], ["Si", 0.1671, 0.6669, 0.5468], ["Si", 0.3343, 0.9999, 0.547], ["Si", 0.1664, 0.1662, 0.5474], ["Si", 0.3332, 0.5001, 0.5468], ["Si", 0.5009, 0.8342, 0.5482], ["Si", 0.4991, 0.3329, 0.5468], ["Si", 0.6663, 0.6673, 0.5468], ["Si", 0.8334, 0.0007, 0.5477], ["Si", 0.6659, 0.1662, 0.5469], ["Si", 0.8333, 0.4995, 0.5468], ["Si", 0.9998, 0.8323, 0.547], ["Si", 0.0002, 0.3338, 0.5476], ["C", 0.1667, 0.5, 0.5332], ["C", 0.3333, 0.8333, 0.5332], ["C", 0.1667, 1.0, 0.5332], ["C", 0.3333, 0.3333, 0.5332], ["C", 0.5, 0.6667, 0.5332], ["C", 0.5, 0.1667, 0.5332], ["C", 0.6667, 0.5, 0.5332], ["C", 0.8333, 0.8333, 0.5332], ["C", 0.6667, 1.0, 0.5332], ["C", 0.8333, 0.3333, 0.5332], ["C", 0.0, 0.6667, 0.5332], ["C", 0.0, 0.1667, 0.5332], ["Si", 0.1667, 0.5, 0.4916], ["Si", 0.3333, 0.8333, 0.4916], ["Si", 0.1667, 1.0, 0.4916], ["Si", 0.3333, 0.3333, 0.4916], ["Si", 0.5, 0.6667, 0.4916], ["Si", 0.5, 0.1667, 0.4916], ["Si", 0.6667, 0.5, 0.4916], ["Si", 0.8333, 0.8333, 0.4916], ["Si", 0.6667, 1.0, 0.4916], ["Si", 0.8333, 0.3333, 0.4916], ["Si", 0.0, 0.6667, 0.4916], ["Si", 0.0, 0.1667, 0.4916], ["C", 0.1667, 0.6667, 0.4777], ["C", 0.3333, 0.0, 0.4777], ["C", 0.1667, 0.1667, 0.4777], ["C", 0.3333, 0.5, 0.4777], ["C", 0.5, 0.8333, 0.4777], ["C", 0.5, 0.3333, 0.4777], ["C", 0.6667, 0.6667, 0.4777], ["C", 0.8333, 0.0, 0.4777], ["C", 0.6667, 0.1667, 0.4777], ["C", 0.8333, 0.5, 0.4777], ["C", 0.0, 0.8333, 0.4777], ["C", 0.0, 0.3333, 0.4777], ["Si", 0.1667, 0.6667, 0.4362], ["Si", 0.3333, 0.0, 0.4362], ["Si", 0.1667, 0.1667, 0.4362], ["Si", 0.3333, 0.5, 0.4362], ["Si", 0.5, 0.8333, 0.4362], ["Si", 0.5, 0.3333, 0.4362], ["Si", 0.6667, 0.6667, 0.4362], ["Si", 0.8333, 0.0, 0.4362], ["Si", 0.6667, 0.1667, 0.4362], ["Si", 0.8333, 0.5, 0.4362], ["Si", 0.0, 0.8333, 0.4362], ["Si", 0.0, 0.3333, 0.4362], ["C", 1.0, 0.5, 0.4225], ["C", 0.1667, 0.8333, 0.4225], ["C", 0.0, 0.0, 0.4225], ["C", 0.1667, 0.3333, 0.4225], ["C", 0.3333, 0.6667, 0.4225], ["C", 0.3333, 0.1667, 0.4225], ["C", 0.5, 0.5, 0.4225], ["C", 0.6667, 0.8333, 0.4225], ["C", 0.5, 1.0, 0.4225], ["C", 0.6667, 0.3333, 0.4225], ["C", 0.8333, 0.6667, 0.4225], ["C", 0.8333, 0.1667, 0.4225], ["Si", 1.0, 0.5, 0.3809], ["Si", 0.1667, 0.8333, 0.3809], ["Si", 0.0, 0.0, 0.3809], ["Si", 0.1667, 0.3333, 0.3809], ["Si", 0.3333, 0.6667, 0.3809], ["Si", 0.3333, 0.1667, 0.3809], ["Si", 0.5, 0.5, 0.3809], ["Si", 0.6667, 0.8333, 0.3809], ["Si", 0.5, 1.0, 0.3809], ["Si", 0.6667, 0.3333, 0.3809], ["Si", 0.8333, 0.6667, 0.3809], ["Si", 0.8333, 0.1667, 0.3809], ["C", 0.1667, 0.6667, 0.3671], ["C", 0.3333, 0.0, 0.3671], ["C", 0.1667, 0.1667, 0.3671], ["C", 0.3333, 0.5, 0.3671], ["C", 0.5, 0.8333, 0.3671], ["C", 0.5, 0.3333, 0.3671], ["C", 0.6667, 0.6667, 0.3671], ["C", 0.8333, 0.0, 0.3671], ["C", 0.6667, 0.1667, 0.3671], ["C", 0.8333, 0.5, 0.3671], ["C", 0.0, 0.8333, 0.3671], ["C", 0.0, 0.3333, 0.3671], ["H", 0.1667, 0.6667, 0.3435], ["H", 0.3333, 0.0, 0.3435], ["H", 0.1667, 0.1667, 0.3435], ["H", 0.3333, 0.5, 0.3435], ["H", 0.5, 0.8333, 0.3435], ["H", 0.5, 0.3333, 0.3435], ["H", 0.6667, 0.6667, 0.3435], ["H", 0.8333, 0.0, 0.3435], ["H", 0.6667, 0.1667, 0.3435], ["H", 0.8333, 0.5, 0.3435], ["H", 0.0, 0.8333, 0.3435], ["H", 0.0, 0.3333, 0.3435], ["Si", 0.9984, 0.5023, 0.9984], ["Si", 0.1669, 0.8425, 0.9988], ["Si", 0.0003, 0.0037, 0.0014], ["Si", 0.1693, 0.3352, 0.9997], ["Si", 0.3325, 0.6706, 0.9979], ["Si", 0.3326, 0.1705, 0.0027], ["Si", 0.5034, 0.5044, 0.0011], ["Si", 0.6659, 0.8418, 0.9986], ["Si", 0.4934, 0.0043, 0.9978], ["Si", 0.6666, 0.3365, 0.9992], ["Si", 0.8373, 0.6749, 0.9996], ["Si", 0.8333, 0.1702, 0.9985], ["C", 0.1654, 0.6712, 0.0118], ["C", 0.332, 0.0034, 0.0145], ["C", 0.1664, 0.1705, 0.0149], ["C", 0.3343, 0.504, 0.0132], ["C", 0.4972, 0.8379, 0.0124], ["C", 0.5018, 0.337, 0.0144], ["C", 0.6681, 0.6735, 0.0128], ["C", 0.8331, 0.0054, 0.0136], ["C", 0.6656, 0.1679, 0.0125], ["C", 0.8329, 0.5041, 0.0132], ["C", 0.0017, 0.8379, 0.0146], ["C", 0.0012, 0.3356, 0.0125], ["Si", 0.1663, 0.6676, 0.0542], ["Si", 0.3331, 0.9999, 0.0555], ["Si", 0.1663, 0.1673, 0.0559], ["Si", 0.3333, 0.5009, 0.055], ["Si", 0.4994, 0.8344, 0.0544], ["Si", 0.5009, 0.3341, 0.0557], ["Si", 0.6671, 0.6682, 0.0549], ["Si", 0.8329, 0.0012, 0.0551], ["Si", 0.6664, 0.1663, 0.0546], ["Si", 0.8334, 0.5008, 0.0548], ["Si", 0.0006, 0.8337, 0.0555], ["Si", 0.0, 0.3334, 0.0547], ["C", 0.1667, 0.5, 0.069], ["C", 0.3333, 0.8333, 0.069], ["C", 0.1667, 1.0, 0.069], ["C", 0.3333, 0.3333, 0.069], ["C", 0.5, 0.6667, 0.069], ["C", 0.5, 0.1667, 0.069], ["C", 0.6667, 0.5, 0.069], ["C", 0.8333, 0.8333, 0.069], ["C", 0.6667, 1.0, 0.069], ["C", 0.8333, 0.3333, 0.069], ["C", 0.0, 0.6667, 0.069], ["C", 0.0, 0.1667, 0.069], ["Si", 0.1667, 0.5, 0.1107], ["Si", 0.3333, 0.8333, 0.1107], ["Si", 0.1667, 1.0, 0.1107], ["Si", 0.3333, 0.3333, 0.1107], ["Si", 0.5, 0.6667, 0.1107], ["Si", 0.5, 0.1667, 0.1107], ["Si", 0.6667, 0.5, 0.1107], ["Si", 0.8333, 0.8333, 0.1107], ["Si", 0.6667, 1.0, 0.1107], ["Si", 0.8333, 0.3333, 0.1107], ["Si", 0.0, 0.6667, 0.1107], ["Si", 0.0, 0.1667, 0.1107], ["C", 0.1667, 0.6667, 0.1245], ["C", 0.3333, 0.0, 0.1245], ["C", 0.1667, 0.1667, 0.1245], ["C", 0.3333, 0.5, 0.1245], ["C", 0.5, 0.8333, 0.1245], ["C", 0.5, 0.3333, 0.1245], ["C", 0.6667, 0.6667, 0.1245], ["C", 0.8333, 0.0, 0.1245], ["C", 0.6667, 0.1667, 0.1245], ["C", 0.8333, 0.5, 0.1245], ["C", 0.0, 0.8333, 0.1245], ["C", 0.0, 0.3333, 0.1245], ["Si", 0.1667, 0.6667, 0.166], ["Si", 0.3333, 0.0, 0.166], ["Si", 0.1667, 0.1667, 0.166], ["Si", 0.3333, 0.5, 0.166], ["Si", 0.5, 0.8333, 0.166], ["Si", 0.5, 0.3333, 0.166], ["Si", 0.6667, 0.6667, 0.166], ["Si", 0.8333, 0.0, 0.166], ["Si", 0.6667, 0.1667, 0.166], ["Si", 0.8333, 0.5, 0.166], ["Si", 0.0, 0.8333, 0.166], ["Si", 0.0, 0.3333, 0.166], ["C", 1.0, 0.5, 0.1797], ["C", 0.1667, 0.8333, 0.1797], ["C", 0.0, 0.0, 0.1797], ["C", 0.1667, 0.3333, 0.1797], ["C", 0.3333, 0.6667, 0.1797], ["C", 0.3333, 0.1667, 0.1797], ["C", 0.5, 0.5, 0.1797], ["C", 0.6667, 0.8333, 0.1797], ["C", 0.5, 1.0, 0.1797], ["C", 0.6667, 0.3333, 0.1797], ["C", 0.8333, 0.6667, 0.1797], ["C", 0.8333, 0.1667, 0.1797], ["Si", 1.0, 0.5, 0.2213], ["Si", 0.1667, 0.8333, 0.2213], ["Si", 0.0, 0.0, 0.2213], ["Si", 0.1667, 0.3333, 0.2213], ["Si", 0.3333, 0.6667, 0.2213], ["Si", 0.3333, 0.1667, 0.2213], ["Si", 0.5, 0.5, 0.2213], ["Si", 0.6667, 0.8333, 0.2213], ["Si", 0.5, 1.0, 0.2213], ["Si", 0.6667, 0.3333, 0.2213], ["Si", 0.8333, 0.6667, 0.2213], ["Si", 0.8333, 0.1667, 0.2213], ["C", 0.1667, 0.6667, 0.2352], ["C", 0.3333, 0.0, 0.2352], ["C", 0.1667, 0.1667, 0.2352], ["C", 0.3333, 0.5, 0.2352], ["C", 0.5, 0.8333, 0.2352], ["C", 0.5, 0.3333, 0.2352], ["C", 0.6667, 0.6667, 0.2352], ["C", 0.8333, 0.0, 0.2352], ["C", 0.6667, 0.1667, 0.2352], ["C", 0.8333, 0.5, 0.2352], ["C", 0.0, 0.8333, 0.2352], ["C", 0.0, 0.3333, 0.2352], ["H", 0.1667, 0.6667, 0.2587], ["H", 0.3333, 0.0, 0.2587], ["H", 0.1667, 0.1667, 0.2587], ["H", 0.3333, 0.5, 0.2587], ["H", 0.5, 0.8333, 0.2587], ["H", 0.5, 0.3333, 0.2587], ["H", 0.6667, 0.6667, 0.2587], ["H", 0.8333, 0.0, 0.2587], ["H", 0.6667, 0.1667, 0.2587], ["H", 0.8333, 0.5, 0.2587], ["H", 0.0, 0.8333, 0.2587], ["H", 0.0, 0.3333, 0.2587], ["O", 0.799, 0.6405, 0.6367], ["O", 0.83, 0.1757, 0.9605], ["Ta", 0.7392, 0.0357, 0.7642], ["O", 0.3146, 0.5869, 0.7958], ["Ta", 0.633, 0.4792, 0.6685], ["O", 0.4728, 0.3819, 0.6912], ["Ta", 0.1512, 0.1305, 0.8267], ["O", 0.4269, 0.0128, 0.9019], ["O", 0.9676, 0.0045, 0.8454], ["Al", 0.7777, 0.0032, 0.939], ["Ta", 0.0095, 0.4808, 0.8816], ["Ta", 0.0933, 0.6598, 0.6718], ["O", 0.6176, 0.584, 0.9003], ["O", 0.9768, 0.7354, 0.6797], ["O", 0.8275, 0.4089, 0.9088], ["O", 0.1231, 0.062, 0.7904], ["O", 0.128, 0.24, 0.7094], ["Al", 0.0777, 0.0527, 0.7119], ["O", 0.6392, 0.3563, 0.7507], ["O", 0.6435, 0.8342, 0.8637], ["O", 0.4637, 0.0128, 0.9623], ["O", 0.4156, 0.5586, 0.8552], ["O", 0.83, 0.2146, 0.6957], ["O", 0.6726, 0.3327, 0.9635], ["Ta", 0.3869, 0.9561, 0.8075], ["O", 0.1859, 0.3451, 0.6382], ["O", 0.2736, 0.8154, 0.6855], ["O", 0.9153, 0.1418, 0.7466], ["O", 0.9904, 0.9625, 0.6375], ["O", 0.0499, 0.9265, 0.7406], ["O", 0.7812, 0.682, 0.8536], ["O", 0.1886, 0.8406, 0.6376], ["O", 0.3395, 0.335, 0.8219], ["O", 0.6387, 0.1136, 0.7477], ["Al", 0.3075, 0.6398, 0.9256], ["O", 0.6863, 0.1139, 0.8543], ["O", 0.79, 0.0468, 0.8062], ["Al", 0.3309, 0.5005, 0.6534], ["O", 0.4913, 0.4979, 0.6376], ["O", 0.8112, 0.189, 0.6382], ["O", 0.692, 0.042, 0.9104], ["O", 0.8642, 0.9256, 0.9185], ["O", 0.8468, 0.3429, 0.81], ["O", 0.7402, 0.396, 0.6855], ["Ta", 0.5506, 0.9616, 0.882], ["O", 0.5139, 0.031, 0.6413], ["O", 0.0108, 0.5357, 0.6378], ["Ta", 0.7609, 0.5452, 0.8872], ["O", 0.3066, 0.0976, 0.8365], ["O", 0.3303, 0.6677, 0.9625], ["O", 0.7011, 0.8349, 0.64], ["O", 0.084, 0.2783, 0.8241], ["O", 0.3317, 0.1795, 0.9666], ["O", 0.9086, 0.9593, 0.6942], ["O", 0.5977, 0.3639, 0.8642], ["O", 0.4492, 0.7642, 0.9016], ["O", 0.5033, 0.4893, 0.9646], ["Ta", 0.5042, 0.7017, 0.7766], ["O", 0.8763, 0.8339, 0.7981], ["O", 0.1707, 0.8729, 0.9627], ["Ta", 0.4852, 0.1739, 0.737], ["O", 0.9047, 0.3847, 0.7521], ["O", 0.0518, 0.5031, 0.6977], ["Ta", 0.0056, 0.3375, 0.7237], ["O", 0.537, 0.1583, 0.81], ["Ta", 0.2632, 0.4793, 0.8299], ["Ta", 0.3305, 0.406, 0.7221], ["O", 0.1498, 0.5392, 0.8492], ["Al", 0.5188, 0.6585, 0.8853], ["Ta", 0.7791, 0.8295, 0.8355], ["O", 0.6959, 0.6568, 0.6864], ["O", 0.3331, 0.1399, 0.638], ["Ta", 0.3533, 0.364, 0.94], ["O", 0.9104, 0.6953, 0.9081], ["O", 0.9156, 0.6338, 0.771], ["Ta", 0.8488, 0.8244, 0.6651], ["O", 0.66, 0.8446, 0.7512], ["O", 0.376, 0.0361, 0.7633], ["O", 0.9812, 0.4804, 0.9631], ["O", 0.4805, 0.8723, 0.7853], ["O", 0.4176, 0.901, 0.8439], ["O", 0.1443, 0.5979, 0.9093], ["O", 0.9541, 0.2871, 0.8715], ["Ta", 0.3264, 0.0015, 0.6673], ["O", 0.3537, 0.2452, 0.7372], ["O", 0.5059, 0.1183, 0.6939], ["Ta", 0.7947, 0.4377, 0.7777], ["Ta", 0.0293, 0.8461, 0.777], ["O", 0.182, 0.8445, 0.7993], ["Ta", 0.5047, 0.2992, 0.8293], ["Ta", 0.8588, 0.2094, 0.834], ["O", 0.3826, 0.2367, 0.9162], ["Ta", 0.335, 0.0457, 0.935], ["O", 0.3424, 0.497, 0.9144], ["O", 0.4672, 0.5504, 0.7499], ["O", 0.3226, 0.648, 0.6381], ["O", 0.6504, 0.3315, 0.6371], ["O", 0.6713, 0.865, 0.9635], ["O", 0.8561, 0.7009, 0.9642], ["Al", 0.8244, 0.3475, 0.9459], ["O", 0.2124, 0.0394, 0.691], ["O", 0.6491, 0.4397, 0.8051], ["O", 0.9054, 0.5417, 0.8594], ["O", 0.1549, 0.9693, 0.9156], ["Ta", 0.9731, 0.855, 0.9359], ["O", 0.339, 0.5219, 0.6907], ["O", 0.1896, 0.3285, 0.9633], ["Ta", 0.7005, 0.2132, 0.6691], ["O", 0.9989, 0.0042, 0.9659], ["O", 0.6122, 0.7113, 0.808], ["O", 0.1869, 0.439, 0.7428]]}, "structure_after_r2scan": {"lattice_angstrom": [[9.228, 5.328, 0.0], [-9.228, 5.328, 0.0], [0.0, 0.0, 45.502]], "sites_fractional": [["Si", 0.0019, 0.5025, 0.6022], ["Si", 0.1691, 0.8314, 0.6013], ["Si", 0.9992, 0.9928, 0.6027], ["Si", 0.1668, 0.3302, 0.6031], ["Si", 0.3315, 0.6633, 0.6029], ["Si", 0.3314, 0.1598, 0.6028], ["Si", 0.4986, 0.4979, 0.6008], ["Si", 0.6717, 0.8319, 0.6046], ["Si", 0.5032, 0.0025, 0.604], ["Si", 0.6634, 0.3299, 0.6008], ["Si", 0.8277, 0.6579, 0.6011], ["Si", 0.8315, 0.1692, 0.6026], ["C", 0.1683, 0.6659, 0.588], ["C", 0.3356, 0.9976, 0.5883], ["C", 0.1652, 0.162, 0.5896], ["C", 0.3328, 0.4982, 0.588], ["C", 0.5026, 0.8331, 0.5914], ["C", 0.4967, 0.3301, 0.5885], ["C", 0.6652, 0.6653, 0.5881], ["C", 0.8344, 0.0009, 0.59], ["C", 0.6651, 0.165, 0.588], ["C", 0.8321, 0.4953, 0.588], ["C", 0.9985, 0.8267, 0.5885], ["C", 0.0007, 0.3335, 0.5895], ["Si", 0.1671, 0.6665, 0.5468], ["Si", 0.3341, 0.9996, 0.547], ["Si", 0.1663, 0.1657, 0.5475], ["Si", 0.3332, 0.4998, 0.5469], ["Si", 0.5007, 0.8335, 0.5481], ["Si", 0.4988, 0.3324, 0.5468], ["Si", 0.6661, 0.6669, 0.5468], ["Si", 0.8334, 0.0002, 0.5477], ["Si", 0.6659, 0.1659, 0.5468], ["Si", 0.8333, 0.4991, 0.5467], ["Si", 0.9997, 0.8319, 0.547], ["Si", 0.0002, 0.3334, 0.5474], ["C", 0.1667, 0.5, 0.5332], ["C", 0.3333, 0.8333, 0.5332], ["C", 0.1667, 1.0, 0.5332], ["C", 0.3333, 0.3333, 0.5332], ["C", 0.5, 0.6667, 0.5332], ["C", 0.5, 0.1667, 0.5332], ["C", 0.6667, 0.5, 0.5332], ["C", 0.8333, 0.8333, 0.5332], ["C", 0.6667, 1.0, 0.5332], ["C", 0.8333, 0.3333, 0.5332], ["C", 0.0, 0.6667, 0.5332], ["C", 0.0, 0.1667, 0.5332], ["Si", 0.1667, 0.5, 0.4916], ["Si", 0.3333, 0.8333, 0.4916], ["Si", 0.1667, 1.0, 0.4916], ["Si", 0.3333, 0.3333, 0.4916], ["Si", 0.5, 0.6667, 0.4916], ["Si", 0.5, 0.1667, 0.4916], ["Si", 0.6667, 0.5, 0.4916], ["Si", 0.8333, 0.8333, 0.4916], ["Si", 0.6667, 1.0, 0.4916], ["Si", 0.8333, 0.3333, 0.4916], ["Si", 0.0, 0.6667, 0.4916], ["Si", 0.0, 0.1667, 0.4916], ["C", 0.1667, 0.6667, 0.4777], ["C", 0.3333, 0.0, 0.4777], ["C", 0.1667, 0.1667, 0.4777], ["C", 0.3333, 0.5, 0.4777], ["C", 0.5, 0.8333, 0.4777], ["C", 0.5, 0.3333, 0.4777], ["C", 0.6667, 0.6667, 0.4777], ["C", 0.8333, 0.0, 0.4777], ["C", 0.6667, 0.1667, 0.4777], ["C", 0.8333, 0.5, 0.4777], ["C", 0.0, 0.8333, 0.4777], ["C", 0.0, 0.3333, 0.4777], ["Si", 0.1667, 0.6667, 0.4362], ["Si", 0.3333, 0.0, 0.4362], ["Si", 0.1667, 0.1667, 0.4362], ["Si", 0.3333, 0.5, 0.4362], ["Si", 0.5, 0.8333, 0.4362], ["Si", 0.5, 0.3333, 0.4362], ["Si", 0.6667, 0.6667, 0.4362], ["Si", 0.8333, 0.0, 0.4362], ["Si", 0.6667, 0.1667, 0.4362], ["Si", 0.8333, 0.5, 0.4362], ["Si", 0.0, 0.8333, 0.4362], ["Si", 0.0, 0.3333, 0.4362], ["C", 1.0, 0.5, 0.4225], ["C", 0.1667, 0.8333, 0.4225], ["C", 0.0, 0.0, 0.4225], ["C", 0.1667, 0.3333, 0.4225], ["C", 0.3333, 0.6667, 0.4225], ["C", 0.3333, 0.1667, 0.4225], ["C", 0.5, 0.5, 0.4225], ["C", 0.6667, 0.8333, 0.4225], ["C", 0.5, 1.0, 0.4225], ["C", 0.6667, 0.3333, 0.4225], ["C", 0.8333, 0.6667, 0.4225], ["C", 0.8333, 0.1667, 0.4225], ["Si", 1.0, 0.5, 0.3809], ["Si", 0.1667, 0.8333, 0.3809], ["Si", 0.0, 0.0, 0.3809], ["Si", 0.1667, 0.3333, 0.3809], ["Si", 0.3333, 0.6667, 0.3809], ["Si", 0.3333, 0.1667, 0.3809], ["Si", 0.5, 0.5, 0.3809], ["Si", 0.6667, 0.8333, 0.3809], ["Si", 0.5, 1.0, 0.3809], ["Si", 0.6667, 0.3333, 0.3809], ["Si", 0.8333, 0.6667, 0.3809], ["Si", 0.8333, 0.1667, 0.3809], ["C", 0.1667, 0.6667, 0.3671], ["C", 0.3333, 0.0, 0.3671], ["C", 0.1667, 0.1667, 0.3671], ["C", 0.3333, 0.5, 0.3671], ["C", 0.5, 0.8333, 0.3671], ["C", 0.5, 0.3333, 0.3671], ["C", 0.6667, 0.6667, 0.3671], ["C", 0.8333, 0.0, 0.3671], ["C", 0.6667, 0.1667, 0.3671], ["C", 0.8333, 0.5, 0.3671], ["C", 0.0, 0.8333, 0.3671], ["C", 0.0, 0.3333, 0.3671], ["H", 0.1667, 0.6667, 0.3435], ["H", 0.3333, 0.0, 0.3435], ["H", 0.1667, 0.1667, 0.3435], ["H", 0.3333, 0.5, 0.3435], ["H", 0.5, 0.8333, 0.3435], ["H", 0.5, 0.3333, 0.3435], ["H", 0.6667, 0.6667, 0.3435], ["H", 0.8333, 0.0, 0.3435], ["H", 0.6667, 0.1667, 0.3435], ["H", 0.8333, 0.5, 0.3435], ["H", 0.0, 0.8333, 0.3435], ["H", 0.0, 0.3333, 0.3435], ["Si", 0.9981, 0.4996, 0.9987], ["Si", 0.1667, 0.8397, 0.9993], ["Si", 0.9997, 0.0011, 0.0015], ["Si", 0.1699, 0.333, 0.9999], ["Si", 0.3323, 0.6676, 0.9982], ["Si", 0.3318, 0.1671, 0.003], ["Si", 0.5032, 0.5017, 0.0016], ["Si", 0.6659, 0.8386, 0.9989], ["Si", 0.4938, 0.0018, 0.9984], ["Si", 0.6673, 0.3346, 0.9994], ["Si", 0.8375, 0.6723, 0.0001], ["Si", 0.8332, 0.1672, 0.9987], ["C", 0.1656, 0.6688, 0.0118], ["C", 0.3322, 0.0011, 0.0147], ["C", 0.1659, 0.1679, 0.0149], ["C", 0.3345, 0.5021, 0.0133], ["C", 0.4973, 0.8353, 0.0124], ["C", 0.5015, 0.3343, 0.0144], ["C", 0.668, 0.6709, 0.0129], ["C", 0.8329, 0.0029, 0.0137], ["C", 0.6658, 0.166, 0.0125], ["C", 0.8332, 0.5023, 0.0134], ["C", 0.0016, 0.8361, 0.0148], ["C", 0.0016, 0.3334, 0.0125], ["Si", 0.1662, 0.6672, 0.0544], ["Si", 0.333, 0.9995, 0.0557], ["Si", 0.1661, 0.1667, 0.0559], ["Si", 0.3333, 0.5005, 0.0551], ["Si", 0.4993, 0.8338, 0.0545], ["Si", 0.5009, 0.3335, 0.0557], ["Si", 0.667, 0.6676, 0.055], ["Si", 0.8329, 0.0008, 0.0552], ["Si", 0.6664, 0.1659, 0.0547], ["Si", 0.8334, 0.5005, 0.0549], ["Si", 0.0006, 0.8335, 0.0556], ["Si", 0.0002, 0.3328, 0.0547], ["C", 0.1667, 0.5, 0.069], ["C", 0.3333, 0.8333, 0.069], ["C", 0.1667, 1.0, 0.069], ["C", 0.3333, 0.3333, 0.069], ["C", 0.5, 0.6667, 0.069], ["C", 0.5, 0.1667, 0.069], ["C", 0.6667, 0.5, 0.069], ["C", 0.8333, 0.8333, 0.069], ["C", 0.6667, 1.0, 0.069], ["C", 0.8333, 0.3333, 0.069], ["C", 0.0, 0.6667, 0.069], ["C", 0.0, 0.1667, 0.069], ["Si", 0.1667, 0.5, 0.1107], ["Si", 0.3333, 0.8333, 0.1107], ["Si", 0.1667, 1.0, 0.1107], ["Si", 0.3333, 0.3333, 0.1107], ["Si", 0.5, 0.6667, 0.1107], ["Si", 0.5, 0.1667, 0.1107], ["Si", 0.6667, 0.5, 0.1107], ["Si", 0.8333, 0.8333, 0.1107], ["Si", 0.6667, 1.0, 0.1107], ["Si", 0.8333, 0.3333, 0.1107], ["Si", 0.0, 0.6667, 0.1107], ["Si", 0.0, 0.1667, 0.1107], ["C", 0.1667, 0.6667, 0.1245], ["C", 0.3333, 0.0, 0.1245], ["C", 0.1667, 0.1667, 0.1245], ["C", 0.3333, 0.5, 0.1245], ["C", 0.5, 0.8333, 0.1245], ["C", 0.5, 0.3333, 0.1245], ["C", 0.6667, 0.6667, 0.1245], ["C", 0.8333, 0.0, 0.1245], ["C", 0.6667, 0.1667, 0.1245], ["C", 0.8333, 0.5, 0.1245], ["C", 0.0, 0.8333, 0.1245], ["C", 0.0, 0.3333, 0.1245], ["Si", 0.1667, 0.6667, 0.166], ["Si", 0.3333, 0.0, 0.166], ["Si", 0.1667, 0.1667, 0.166], ["Si", 0.3333, 0.5, 0.166], ["Si", 0.5, 0.8333, 0.166], ["Si", 0.5, 0.3333, 0.166], ["Si", 0.6667, 0.6667, 0.166], ["Si", 0.8333, 0.0, 0.166], ["Si", 0.6667, 0.1667, 0.166], ["Si", 0.8333, 0.5, 0.166], ["Si", 0.0, 0.8333, 0.166], ["Si", 0.0, 0.3333, 0.166], ["C", 1.0, 0.5, 0.1797], ["C", 0.1667, 0.8333, 0.1797], ["C", 0.0, 0.0, 0.1797], ["C", 0.1667, 0.3333, 0.1797], ["C", 0.3333, 0.6667, 0.1797], ["C", 0.3333, 0.1667, 0.1797], ["C", 0.5, 0.5, 0.1797], ["C", 0.6667, 0.8333, 0.1797], ["C", 0.5, 1.0, 0.1797], ["C", 0.6667, 0.3333, 0.1797], ["C", 0.8333, 0.6667, 0.1797], ["C", 0.8333, 0.1667, 0.1797], ["Si", 1.0, 0.5, 0.2213], ["Si", 0.1667, 0.8333, 0.2213], ["Si", 0.0, 0.0, 0.2213], ["Si", 0.1667, 0.3333, 0.2213], ["Si", 0.3333, 0.6667, 0.2213], ["Si", 0.3333, 0.1667, 0.2213], ["Si", 0.5, 0.5, 0.2213], ["Si", 0.6667, 0.8333, 0.2213], ["Si", 0.5, 1.0, 0.2213], ["Si", 0.6667, 0.3333, 0.2213], ["Si", 0.8333, 0.6667, 0.2213], ["Si", 0.8333, 0.1667, 0.2213], ["C", 0.1667, 0.6667, 0.2352], ["C", 0.3333, 0.0, 0.2352], ["C", 0.1667, 0.1667, 0.2352], ["C", 0.3333, 0.5, 0.2352], ["C", 0.5, 0.8333, 0.2352], ["C", 0.5, 0.3333, 0.2352], ["C", 0.6667, 0.6667, 0.2352], ["C", 0.8333, 0.0, 0.2352], ["C", 0.6667, 0.1667, 0.2352], ["C", 0.8333, 0.5, 0.2352], ["C", 0.0, 0.8333, 0.2352], ["C", 0.0, 0.3333, 0.2352], ["H", 0.1667, 0.6667, 0.2587], ["H", 0.3333, 0.0, 0.2587], ["H", 0.1667, 0.1667, 0.2587], ["H", 0.3333, 0.5, 0.2587], ["H", 0.5, 0.8333, 0.2587], ["H", 0.5, 0.3333, 0.2587], ["H", 0.6667, 0.6667, 0.2587], ["H", 0.8333, 0.0, 0.2587], ["H", 0.6667, 0.1667, 0.2587], ["H", 0.8333, 0.5, 0.2587], ["H", 0.0, 0.8333, 0.2587], ["H", 0.0, 0.3333, 0.2587], ["O", 0.8002, 0.6367, 0.6368], ["O", 0.8298, 0.1701, 0.9604], ["Ta", 0.7404, 0.0118, 0.7613], ["O", 0.3267, 0.589, 0.7948], ["Ta", 0.6319, 0.4714, 0.668], ["O", 0.4726, 0.3671, 0.691], ["Ta", 0.1501, 0.1268, 0.8294], ["O", 0.4228, 0.9924, 0.9016], ["O", 0.9442, 0.0144, 0.8444], ["Al", 0.7808, 0.9954, 0.9395], ["Ta", 0.0093, 0.4638, 0.8802], ["Ta", 0.0954, 0.6514, 0.6715], ["O", 0.622, 0.5731, 0.9007], ["O", 0.9783, 0.7253, 0.6798], ["O", 0.8279, 0.3972, 0.9087], ["O", 0.1453, 0.0339, 0.7964], ["O", 0.1292, 0.2221, 0.7087], ["Al", 0.0767, 0.0341, 0.7126], ["O", 0.6394, 0.3312, 0.7527], ["O", 0.6316, 0.8062, 0.8637], ["O", 0.465, 0.0091, 0.9626], ["O", 0.4109, 0.5297, 0.8553], ["O", 0.8301, 0.2064, 0.6955], ["O", 0.6747, 0.3307, 0.9636], ["Ta", 0.391, 0.9205, 0.8048], ["O", 0.184, 0.3415, 0.6384], ["O", 0.2763, 0.8074, 0.6851], ["O", 0.9202, 0.1277, 0.7455], ["O", 0.9894, 0.9588, 0.6381], ["O", 0.0529, 0.9165, 0.7433], ["O", 0.7941, 0.6824, 0.8554], ["O", 0.187, 0.8347, 0.6376], ["O", 0.3378, 0.3233, 0.8175], ["O", 0.6409, 0.0918, 0.7451], ["Al", 0.3034, 0.6221, 0.9263], ["O", 0.6848, 0.0845, 0.8533], ["O", 0.7849, 0.0267, 0.8027], ["Al", 0.3299, 0.4954, 0.6532], ["O", 0.491, 0.494, 0.6379], ["O", 0.8127, 0.1854, 0.6381], ["O", 0.6864, 0.0199, 0.9102], ["O", 0.8683, 0.9203, 0.9184], ["O", 0.8412, 0.3119, 0.8104], ["O", 0.7408, 0.3891, 0.6855], ["Ta", 0.5452, 0.9382, 0.8821], ["O", 0.5133, 0.0257, 0.6411], ["O", 0.0084, 0.5275, 0.6379], ["Ta", 0.767, 0.5358, 0.8881], ["O", 0.2938, 0.1212, 0.8506], ["O", 0.3291, 0.6606, 0.9627], ["O", 0.6992, 0.83, 0.6405], ["O", 0.0881, 0.2749, 0.823], ["O", 0.3286, 0.1718, 0.9667], ["O", 0.9067, 0.9404, 0.6957], ["O", 0.5993, 0.3563, 0.8655], ["O", 0.4416, 0.7441, 0.9014], ["O", 0.5035, 0.4843, 0.9649], ["Ta", 0.5167, 0.6791, 0.7748], ["O", 0.8894, 0.8237, 0.8006], ["O", 0.1703, 0.869, 0.963], ["Ta", 0.4877, 0.1545, 0.7366], ["O", 0.908, 0.3693, 0.7527], ["O", 0.0553, 0.4943, 0.698], ["Ta", 0.0059, 0.3261, 0.7232], ["O", 0.4917, 0.1222, 0.8146], ["Ta", 0.2671, 0.4718, 0.8278], ["Ta", 0.3274, 0.383, 0.7209], ["O", 0.1532, 0.5274, 0.8485], ["Al", 0.5063, 0.6298, 0.8863], ["Ta", 0.7723, 0.8136, 0.8357], ["O", 0.6944, 0.6469, 0.6865], ["O", 0.3313, 0.1348, 0.6385], ["Ta", 0.3572, 0.3531, 0.941], ["O", 0.9153, 0.6858, 0.9091], ["O", 0.9146, 0.6148, 0.7739], ["Ta", 0.8461, 0.8157, 0.6644], ["O", 0.6716, 0.8183, 0.7497], ["O", 0.3815, 0.0115, 0.7625], ["O", 0.9805, 0.4763, 0.9635], ["O", 0.5047, 0.8599, 0.7828], ["O", 0.4158, 0.8713, 0.8423], ["O", 0.1388, 0.5699, 0.9095], ["O", 0.952, 0.2703, 0.871], ["Ta", 0.3261, 0.9923, 0.6665], ["O", 0.3562, 0.2253, 0.7369], ["O", 0.5078, 0.1089, 0.6934], ["Ta", 0.7957, 0.4165, 0.7795], ["Ta", 0.0363, 0.8286, 0.7787], ["O", 0.188, 0.8094, 0.7985], ["Ta", 0.4938, 0.285, 0.832], ["Ta", 0.8591, 0.1769, 0.8338], ["O", 0.3972, 0.2302, 0.9172], ["Ta", 0.3379, 0.0382, 0.9348], ["O", 0.3484, 0.4865, 0.9143], ["O", 0.4668, 0.5216, 0.75], ["O", 0.3198, 0.6431, 0.6387], ["O", 0.6504, 0.3264, 0.6371], ["O", 0.6719, 0.8589, 0.9638], ["O", 0.8582, 0.6971, 0.9646], ["Al", 0.8257, 0.3426, 0.9464], ["O", 0.2131, 0.0245, 0.692], ["O", 0.6484, 0.4105, 0.8069], ["O", 0.9066, 0.531, 0.8593], ["O", 0.1572, 0.9643, 0.9156], ["Ta", 0.9758, 0.8492, 0.9364], ["O", 0.3391, 0.5067, 0.6909], ["O", 0.1946, 0.3271, 0.9634], ["Ta", 0.701, 0.2072, 0.6686], ["O", 0.9963, 0.9996, 0.9658], ["O", 0.6181, 0.6837, 0.8075], ["O", 0.1876, 0.4205, 0.7425]]}, "definitions": "The barrier for holes is the channel's valence edge less the insulator's, and that for electrons is the insulator's conduction edge less the channel's. By our own rule, the glass's valence edge passes over one filled level for every 20 anions, which in oxides usually puts it 0.2 to 0.7 eV under the highest, and with nitrogen can put it further. Its conduction edge passes over up to as many empty levels that are spread over fewer than ten atoms.", "run_times": ["r²SCAN and HSE06 on the channel's crystal (8 atoms): 8 s on 16 vCPUs (Intel Xeon).", "melt, quench and vibrations of the glass with PET-MAD, 6 runs (99 atoms): 953 to 1,958 s each on 4 vCPUs (AMD EPYC, Intel Xeon).", "r²SCAN relaxation of the glass in the DFT code, 6 runs (99 atoms): 158 to 726 s each on 16 vCPUs (AMD EPYC, Intel Xeon).", "levels of the glass in the DFT code, once with HSE06 and twice with dielectric-dependent PBE0, 6 runs (99 atoms): 234 to 569 s each on 16 vCPUs (AMD EPYC, Intel Xeon).", "melt and quench of the insulator on the channel with PET-MAD, 10 runs (279 atoms): 725 to 3,157 s each on 16 vCPUs (AMD EPYC, Intel Xeon).", "r²SCAN relaxation of the stack in the DFT code, 10 runs (375 atoms): 165 to 939 s each on 16 vCPUs (AMD EPYC, Intel Xeon)."]}